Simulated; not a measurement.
{"formula": "BeBrCl", "space_group": "Ima2", "property": "effective masses", "method": {"name": "r²SCAN+rVV10 without spin–orbit coupling or phonons, as the bare bands' conductivity masses, averaged over each edge's carriers at 300 K", "program": "The DFT code and BoltzTraP2 26.3.1", "known_error": "We have no test on bands as narrow as its holes', whose masses depend strongly on the functional, and whose real carriers often hop as small polarons, while in our tests the electrons' masses of 12 semiconductors were 8% off HSE06's."}, "notes": ["A carrier's mass is the harmonic mean over directions.", "The distance to the next band is the least at one k-point, among the states within 0.1 eV of the edge.", "Coordinates of k are in the reciprocal axes of the conventional cell.", "The remaining notes are on the crystal's structure and ground state.", "The gap of a halide in r²SCAN+rVV10 is typically 25 to 35% too narrow, by our tests."], "values": {"electron_mass_mₑ": 0.58, "electron_masses_by_direction_mₑ": {"along a": 0.51, "along b": 0.56, "along c": 0.68}, "electron_density_of_states_mass_mₑ": 0.57, "effective_density_of_conduction_states_at_300_K_per_cm3": 1.1e+19, "conduction_bottom_at": "Γ", "distance_to_the_next_conduction_band_eV": 0.16, "hole_mass_mₑ": 6.2, "hole_masses_by_direction_mₑ": {"along a": 2.8, "along c": 14, "along b": 18}, "hole_density_of_states_mass_mₑ": 7.8, "effective_density_of_valence_states_at_300_K_per_cm3": 5.4e+20, "valence_top_at": "zone-boundary point k = (0, 0, 1)", "distance_to_the_next_valence_band_eV": 0.06}, "structure": {"cell": {"a": 5.357, "b": 5.405, "c": 10.016}, "sites": [["Be", "4a", 0, 0, 0], ["Br", "4b", 0.25, 0.2305, 0.1202], ["Cl", "4b", 0.25, 0.6956, 0.3909]], "relaxed_in": "r²SCAN+rVV10", "starting_structure": "a calculated one from the Open Quantum Materials Database"}, "ground_state": {"method": "r²SCAN+rVV10", "program": "dft", "energy_above_hull_meV_per_atom": 10, "magnetic_order": "none"}, "run_times": {"this_property": ["r²SCAN+rVV10 single point with band energies (6 atoms, 72 k-points, bands at 66 k-points): 10 s on 4 vCPUs (AMD EPYC).", "r²SCAN+rVV10 single point with band energies, 4 runs (6 atoms, 72 k-points): from 5 s (bands at 260 k-points) to 8 s (bands at 320 k-points) on 16 vCPUs (AMD EPYC), summing to 29 s.", "BoltzTraP2, band interpolation and Boltzmann transport (6 atoms, 4 bands, 580 irreducible k-points): 6 s on 4 vCPUs (Intel Xeon).", "Together these used 8.8 vCPU-minutes."]}}